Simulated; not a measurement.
{"reaction": "[Ru(C₃H₂O₄)₂(H₂O)₂]⁻ ⇌ [Ru(C₃H₂O₄)₂(OH)(H₂O)]²⁻ + H⁺", "what": "Loss of a proton from Ru(III) with 2 × malonate, at a net charge of −1", "ligand": {"name": "malonate", "as_a_neutral_molecule": "C₃H₄O₄", "SMILES_without_its_movable_protons,_and_with_its_donors_numbered": "[O-:1]C(=[O:2])CC([O-:3])=[O:4]"}, "about": "An equilibrium in water at 25 °C and infinite dilution, of the sort that decides what wet etches, cleans and polishes dissolve and keep in solution. A complex here has one central atom, and is given in its lowest form found, with whatever number of bound waters that has. Ions and ligands are crossed to fill series, so many of these species would really precipitate, polymerise or react further, or form too slowly to be seen, and none of that is considered.", "series": ["Loss of a proton from M(III) with 2 × malonate, at a net charge of −1", "Loss of a proton from Ru(III) with 2 × L, at a net charge of −1", "Loss of a proton from Ru(III) with n × malonate, at a net charge of +3 − 2n", "Loss of a proton from Ru(III) with 2 × malonate, at a net charge of q"], "method": {"solvent": "There are two models of the water, both inside a continuum. The fuller one gives each solute 12 explicit outer waters, beyond any that are bound to its centre. The other has no outer waters. The continuum has no hydrogen bonds, and hydrates small or highly charged ions too weakly, so without outer waters a reaction that neutralises charge is often too favourable by many powers of ten.", "structures": "The learned potential OrbMol-v2, with a cheap continuum and corrections from DFT, searched the number of bound waters, the donors, the protons' places, the shape and the conformation. The lowest forms were then relaxed in B3LYP-D4 by PySCF, in C-PCM water with SMD's radii, with def2-SVP on H to F, def2-TZVP on heavier atoms (less the main groups' f functions), and diffuse functions on N, chalcogens and halogens. They were ranked by their free energy in ωB97M-V, the main method, less 8 kJ/mol for each bound water, which is our estimate of its gain from outer waters. The lowest was given outer waters, as were any close second and any likely form with one or two more bound waters, which may last only among outer ones. The lowest of those was then taken, by that method and the potential's vibrations, or by DFT's own where those were in doubt. It's used in every method. The model with no outer waters uses the form from which that cluster was begun, which needn't be its own lowest. Except under its clusters, a species is described below as it is with no outer waters.", "outer_waters": "The learned potential searched about 250 arrangements of the outer waters on that form, and B3LYP-D4 relaxed the whole of the likeliest cluster in which the solute keeps its protons and ligands. Its vibrations are from one-sided differences of DFT's forces, less the potential's estimate of their anharmonic error. A solute X has the chemical potential of X(H₂O)₁₂, less that of (H₂O)₁₂ at a twelfth of the liquid's concentration. One minimum so stands for the liquid's many arrangements. Bound waters may come off as it relaxes, which leaves more than 12 outer ones, and those further ones are subtracted at water's own chemical potential. The solute's conformation isn't searched again among the waters, so it may keep an inner hydrogen bond that they would really open. A free ligand, or an ion with only water's ligands, usually has the mean of two or three independent searches. Any CCSD(T) value with outer waters is ωB97M-V's, plus what CCSD(T) changes in the reaction without them, in which each proton is for this counted as H₃O⁺ less H₂O. There is none if a species has another form among the waters.", "free_energies": "All methods share the terms for nuclear motion: a rigid rotor with B3LYP-D4's unscaled harmonic vibrations, from differences of its forces, with Grimme's free-rotor entropy for modes under about 100 cm⁻¹. Small imaginary wavenumbers, which waters' nearly free turns often give, count as real. The terms include the spin's multiplicity and the symmetry number, which for a complex and its clusters is that of its donors on the nearest ideal polyhedron, halved if it's chiral and its ligand isn't. A linear complex has the whole molecule's, if that is larger. Other forms, conformers and orbital degeneracy aren't counted. Solutes are at 1 mol/L, and water is the pure liquid.", "stand_ins": "So it searched again, with a closed-shell element standing in for the centre, for the forms and outer waters of [Ru(C₃H₂O₄)₂(H₂O)₂]⁻, and for the forms and outer waters of [Ru(C₃H₂O₄)₂(OH)(H₂O)]²⁻. DFT relaxed both results with the real element, and the second was taken if it was clearly lower or a new form.", "energies": "Final energies are single points by PySCF, in the def2-TZVPD basis with density fitting, in SMD's continuum of water at 25 °C, with SMD18's radii for Br and I and at least 2 Å for each metal. Elements past Kr have def2's scalar-relativistic core potentials, and there is no other relativity, no spin–orbit coupling and no counterpoise correction. The second continuum is C-PCM, with 1.2 times the van der Waals radii (1.32 Å for H, and at least 2.4 Å for metals) and no surface tensions. The values in a vacuum are on the same structures. There most ions with two or more negative charges don't bind their last electrons, which only the basis holds in. Open shells are unrestricted. Several fillings of the centre's open shell were tried where its levels lie close.", "water": "With outer waters, a water molecule's chemical potential is the step from (H₂O)₁₂ to (H₂O)₁₃, by the means of about 16 searches of each. Without them, it's that of one molecule in the continuum, at 55.34 mol/L.", "protons": "With outer waters, the proton's chemical potential is calculated, as the step from (H₂O)₁₂ to H⁺(H₂O)₁₂. Without them it isn't calculated: its hydration free energy is −1112.5 kJ/mol, which Tissandier and colleagues derived from measurements (as given by Kelly, Cramer and Truhlar, J. Phys. Chem. B 111, 408).", "properties": "Charges, spins and Wiberg's bond orders are of ωB97M-V's orbitals in SMD, in intrinsic atomic orbitals that are built on the free atoms' Hartree–Fock orbitals. The frontier levels are that calculation's too, where the lowest empty one is often a diffuse state, and the dipole is about the centre of mass.", "tests": "Of 464 species that were searched again with twice the starts, 13 came out over 14 kJ/mol lower with outer waters, which is 2.5 powers of ten in a constant, and 13 as much higher. The largest fall was 25 kJ/mol. Of 925 searches of outer waters on ions that had several, 1 ended over 25 kJ/mol above their middle one, or the lower of two. Such a stray is left out, but wouldn't be noticed in a complex with a ligand, which nearly always has only one. In 189 reactions with no outer waters, ωB97M-V/def2-QZVPPD was 2.9 kJ/mol from the main method on average (4.2% of their free energies' mean size). In 189 reactions with no outer waters, ωB97M-V by Psi4 was 0.9 kJ/mol from the main method on average (1.3% of their free energies' mean size).", "runs": "The runs below include those on rival forms, whose warnings needn't apply to the forms that are used."}, "results": [{"model": "with 12 outer waters", "equation": "[Ru(C₃H₂O₄)₂(H₂O)₂]⁻ ⇌ [Ru(C₃H₂O₄)₂(OH)(H₂O)]²⁻ + H⁺", "known_error": "Against 183 pKa values of complexes and oxoacids that were measured, or follow from measured constants, ωB97M-V's values with 12 outer waters were 1.6 powers of ten off on average (26% of their mean size), with a mean error of −0.3. The other methods' average misses were: PBE0-D3(BJ) 2.2, r²SCAN-D4 2.6, CCSD(T) 2.1 (on 81). Between like-charged cases that differ only in the ion or the ligand, the 1548 changes were off by 55% of their measured mean size, and 90% of the 1221 of a power of ten or more had the right sign. Within one oxidation state, the 563 changes were off by 80% of their measured mean size, and 85% of the 362 of a power of ten or more had the right sign. The check of ωB97M-V, whose marks were 2 powers of ten, 50% and 85%, was missed. For the 29 with this case's charges, the mean error was +0.0, with a standard deviation of 1.6. For the 3 with this ion, the mean error was −2.0. Too few have this ligand to give an error for those.", "scatter": "Independent searches of one solute's outer waters scatter by about 6 kJ/mol, which here is a standard deviation of about 1.4 in the value.", "pKa": {"ωB97M-V": 7.3, "PBE0-D3(BJ)": 7.3, "r²SCAN-D4": 6.2}, "agreement": "The 3 methods agree in sign, and span 1.1, or 15% of ωB97M-V's value. They share the structures and the model of the water, whose errors aren't in that spread."}, {"model": "with no outer waters", "equation": "[Ru(C₃H₂O₄)₂(H₂O)₂]⁻ ⇌ [Ru(C₃H₂O₄)₂(OH)(H₂O)]²⁻ + H⁺", "known_error": "Against 184 pKa values of complexes and oxoacids that were measured, or follow from measured constants, ωB97M-V's values with no outer waters were 3.7 powers of ten off on average (61% of their mean size), with a mean error of −1.6. The other methods' average misses were: PBE0-D3(BJ) 3.7, r²SCAN-D4 3.6, LC-ωPBE-D3(BJ) 3.8, CCSD(T) 4.3 (on 98). Between like-charged cases that differ only in the ion or the ligand, the 1583 changes were off by 91% of their measured mean size, and 87% of the 1256 of a power of ten or more had the right sign. Within one oxidation state, the 564 changes were off by 118% of their measured mean size, and 85% of the 363 of a power of ten or more had the right sign. The check of ωB97M-V, whose marks were 2 powers of ten, 50% and 85%, was missed. For the 29 with this case's charges, the mean error was +2.8, with a standard deviation of 2.9. For the 3 with this ion, the mean error was −3.6. Too few have this ligand to give an error for those.", "pKa": {"ωB97M-V": 4.7, "PBE0-D3(BJ)": 7.3, "r²SCAN-D4": 5.4, "LC-ωPBE-D3(BJ)": 7.4}, "agreement": "The 4 methods agree in sign, and span 2.7, or 57% of ωB97M-V's value. They share the structures and the model of the water, whose errors aren't in that spread.", "in_another_continuum": {"ωB97M-V in C-PCM": 5.4}}], "free_energy's_parts_kJ_per_mol": {"ωB97M-V energy in a vacuum": 1597.7, "ωB97M-V SMD solvation": -405.1, "the protons' cited hydration": -1112.5, "B3LYP-D4 nuclear motion, with spin and symmetry": -53.3, "total with no outer waters": 26.7, "ωB97M-V change to the model with outer waters": 15.1, "total with 12 outer waters": 41.9}, "species": [{"species": "[Ru(C₃H₂O₄)₂(H₂O)₂]⁻", "spin": "doublet", "spins_tried": ["doublet", "quartet"], "ωB97M-V_⟨S²⟩": 0.754, "coordination_number": 6, "shape": "octahedral", "opposite_each_other": ["H₂O and carboxyl O of C₃H₂O₄", "H₂O and carboxyl O of C₃H₂O₄", "carboxyl O of C₃H₂O₄ and carboxyl O of C₃H₂O₄"], "bonds_to_the_centre": [{"donor": "carboxyl O of C₃H₂O₄", "B3LYP-D4_lengths_Å": [2.004, 2.011, 2.024, 2.024], "ωB97M-V_bond_orders": [0.47, 0.46, 0.43, 0.43]}, {"donor": "H₂O", "B3LYP-D4_lengths_Å": [2.116, 2.12], "ωB97M-V_bond_orders": [0.29, 0.29]}], "ωB97M-V_charges_e": {"Ru": 1.34, "C₃H₂O₄, on average": -1.36, "H₂O, on average": 0.19}, "ωB97M-V_spin_on_the_centre": 0.91, "most_positive_proton": {"on": "O", "ωB97M-V_charge_e": 0.443, "B3LYP-D4_bond_length_Å": 0.973}, "ωB97M-V_levels_eV": {"highest filled": -9.01, "lowest empty": -0.714}, "ωB97M-V_dipole_D": 14.82, "ωB97M-V_SMD_solvation_energy_kJ_per_mol": -356.8, "B3LYP-D4_zero_point_energy_kJ_per_mol": 423.2, "symmetry_number": 1.0, "searched": {"relaxations by the learned potential": 4256, "constitutions ranked by DFT": 389, "forms that DFT began to relax": 79}, "other_forms": [{"form": "[Ru(C₃H₂O₄)(C₃H₃O₄)(OH)(H₂O)₂]⁻", "spin": "doublet", "shape": "octahedral", "donors": {"carboxyl O of C₃H₃O₄": 1, "carboxyl O of C₃H₂O₄": 2, "H₂O": 2, "OH": 1}, "the_ligands'_movable_protons_are_on": {"carboxyl O": 1}, "free_energy_above_it_with_no_outer_waters_kJ_per_mol": {"ωB97M-V": 30.6, "PBE0-D3(BJ)": 24.8, "r²SCAN-D4": 20.3, "LC-ωPBE-D3(BJ)": 32.0}}], "B3LYP-D4_harmonic_wavenumbers_cm⁻¹": "45 49 62 80 116 121 122 132 137 154 166 169 192 205 221 252 260 305 322 347 355 385 397 450 452 459 478 556 565 574 574 648 650 735 746 752 762 820 824 947 952 966 969 978 979 1165 1167 1293 1299 1301 1304 1376 1392 1393 1407 1593 1595 1624 1627 1643 1664 3059 3059 3165 3166 3718 3720 3789 3795", "B3LYP-D4_atoms_Å": "Ru 0.000 0.000 0.000; O 1.580 -1.058 -0.693; C 1.628 -1.595 -1.874; O 2.623 -2.217 -2.261; C 0.434 -1.417 -2.805; C -0.948 -1.679 -2.220; O -1.248 -1.157 -1.070; O -1.766 -2.358 -2.850; H 0.572 -2.044 -3.692; H 0.443 -0.362 -3.128; O -1.523 1.055 0.815; C -2.360 1.768 0.126; O -3.297 2.368 0.664; C -2.185 1.833 -1.387; C -0.779 2.092 -1.910; O 0.207 1.406 -1.413; O -0.593 2.924 -2.803; H -2.865 2.587 -1.797; H -2.490 0.847 -1.779; O 1.335 1.094 1.231; O -0.163 -1.416 1.564; H -1.044 -1.452 1.976; H 1.927 1.691 0.742; H 0.889 1.652 1.892; H 0.468 -1.286 2.292", "its_clusters_with_outer_waters": [{"hydrogen_bonds_given_to_the_outer_waters": 4, "hydrogen_bonds_taken_from_them": 7, "ωB97M-V_charge_on_them_e": -0.07, "B3LYP-D4_bonds_to_the_centre_Å": {"carboxyl O of C₃H₂O₄": [2.023, 2.025, 2.035, 2.041], "H₂O": [2.071, 2.072]}, "ωB97M-V_chemical_potential_less_that_with_no_outer_waters_kJ_per_mol": -39.9}], "the_first_cluster's_B3LYP-D4_atoms_Å": "Ru 0.000 0.000 0.000; O 1.692 -0.989 -0.568; C 1.788 -1.684 -1.653; O 2.814 -2.327 -1.922; C 0.613 -1.682 -2.622; C -0.734 -2.022 -2.005; O -1.136 -1.355 -0.983; O -1.435 -2.927 -2.498; H 0.819 -2.361 -3.454; H 0.533 -0.656 -3.018; O -1.660 0.976 0.658; C -2.500 1.595 -0.111; O -3.480 2.201 0.344; C -2.279 1.541 -1.616; C -0.875 1.877 -2.099; O 0.133 1.283 -1.560; O -0.722 2.705 -3.014; H -3.001 2.198 -2.110; H -2.481 0.502 -1.927; O 1.216 1.291 1.071; O -0.104 -1.210 1.678; H -0.809 -1.930 1.665; H 1.441 2.163 0.633; H 0.937 1.473 2.008; H 0.775 -1.628 1.891; O 0.530 1.547 3.655; H -0.429 1.285 3.673; H 0.573 2.430 4.052; O -3.869 2.845 3.003; H -4.789 2.629 3.218; H -3.768 2.612 2.048; O -1.981 -3.034 1.813; H -2.630 -2.556 2.383; H -2.453 -3.250 0.974; O -3.536 -1.534 3.528; H -3.033 -0.681 3.502; H -4.417 -1.314 3.188; O 2.423 -2.002 1.988; H 2.535 -1.636 1.089; H 2.668 -1.274 2.611; O 1.827 3.700 -2.752; H 0.924 3.347 -2.949; H 1.831 4.601 -3.109; O -3.272 -3.684 -0.562; H -3.406 -4.639 -0.653; H -2.661 -3.438 -1.299; O -0.135 -4.991 -3.940; H 0.823 -4.808 -3.821; H -0.587 -4.264 -3.461; O -2.059 0.788 3.349; H -2.703 1.524 3.472; H -1.924 0.797 2.370; O 1.849 3.626 -0.012; H 2.729 3.913 0.275; H 1.872 3.665 -1.003; O 2.630 -4.464 -3.653; H 3.100 -5.188 -3.211; H 2.724 -3.692 -3.044; O 2.827 -0.039 3.876; H 2.013 0.512 3.847; H 3.551 0.578 3.691"}, {"species": "[Ru(C₃H₂O₄)₂(OH)(H₂O)]²⁻", "spin": "doublet", "spins_tried": ["doublet", "quartet"], "ωB97M-V_⟨S²⟩": 0.753, "coordination_number": 6, "shape": "octahedral", "opposite_each_other": ["H₂O and carboxyl O of C₃H₂O₄", "OH and carboxyl O of C₃H₂O₄", "carboxyl O of C₃H₂O₄ and carboxyl O of C₃H₂O₄"], "bonds_to_the_centre": [{"donor": "carboxyl O of C₃H₂O₄", "B3LYP-D4_lengths_Å": [2.033, 2.049, 2.05, 2.074], "ωB97M-V_bond_orders": [0.41, 0.39, 0.39, 0.35]}, {"donor": "OH", "B3LYP-D4_lengths_Å": [1.961], "ωB97M-V_bond_orders": [0.65]}, {"donor": "H₂O", "B3LYP-D4_lengths_Å": [2.151], "ωB97M-V_bond_orders": [0.26]}], "ωB97M-V_charges_e": {"Ru": 1.3, "C₃H₂O₄, on average": -1.46, "H₂O": 0.17, "OH": -0.56}, "ωB97M-V_spin_on_the_centre": 0.87, "most_positive_proton": {"on": "O", "ωB97M-V_charge_e": 0.435, "B3LYP-D4_bond_length_Å": 0.972}, "ωB97M-V_levels_eV": {"highest filled": -8.349, "lowest empty": 0.034}, "ωB97M-V_dipole_D": 7.25, "ωB97M-V_SMD_solvation_energy_kJ_per_mol": -761.9, "B3LYP-D4_zero_point_energy_kJ_per_mol": 389.6, "symmetry_number": 0.5, "searched": {"relaxations by the learned potential": 1176, "constitutions ranked by DFT": 118, "forms that DFT began to relax": 35}, "other_forms": [{"form": "[Ru(C₃H₂O₄)₂(OH)(H₂O)₂]²⁻", "spin": "doublet", "shape": "octahedral", "donors": {"carboxyl O of C₃H₂O₄": 3, "OH": 1, "H₂O": 2}, "free_energy_above_it_with_no_outer_waters_kJ_per_mol": {"ωB97M-V": 27.7, "PBE0-D3(BJ)": 23.9, "r²SCAN-D4": 21.1, "LC-ωPBE-D3(BJ)": 30.0}}], "B3LYP-D4_harmonic_wavenumbers_cm⁻¹": "40 41 53 82 88 105 117 119 145 162 177 198 202 214 234 268 273 304 327 333 345 380 440 446 453 465 542 567 571 592 648 650 704 733 749 816 832 892 949 955 967 968 975 978 1169 1170 1294 1299 1335 1343 1392 1400 1410 1426 1598 1605 1610 1621 1639 3060 3064 3163 3164 3724 3753 3796", "B3LYP-D4_atoms_Å": "Ru 0.000 0.000 0.000; O 0.694 1.929 -0.004; C 0.232 2.888 -0.733; O 0.726 4.027 -0.709; C -0.947 2.598 -1.656; C -2.126 1.860 -1.029; O -1.877 0.828 -0.302; O -3.283 2.260 -1.243; H -0.564 1.948 -2.460; H -1.296 3.533 -2.108; O -0.824 -1.856 0.095; C -1.325 -2.478 -0.924; O -1.733 -3.644 -0.836; C -1.464 -1.730 -2.247; C -0.223 -1.014 -2.778; O 0.424 -0.229 -1.991; O 0.107 -1.175 -3.965; H -2.229 -0.952 -2.087; H -1.834 -2.421 -3.010; O -0.335 0.224 2.113; O 1.781 -0.705 0.419; H 0.471 0.027 2.620; H 2.301 -0.788 -0.397; H -1.000 -0.403 2.445", "its_clusters_with_outer_waters": [{"hydrogen_bonds_given_to_the_outer_waters": 3, "hydrogen_bonds_taken_from_them": 9, "ωB97M-V_charge_on_them_e": -0.44, "B3LYP-D4_bonds_to_the_centre_Å": {"carboxyl O of C₃H₂O₄": [2.017, 2.043, 2.048, 2.055], "OH": [1.995], "H₂O": [2.126]}, "ωB97M-V_chemical_potential_less_that_with_no_outer_waters_kJ_per_mol": -31.8}], "the_first_cluster's_B3LYP-D4_atoms_Å": "Ru 0.000 0.000 0.000; O 0.708 1.885 -0.348; C 0.218 2.704 -1.209; O 0.699 3.841 -1.377; C -0.962 2.264 -2.065; C -2.132 1.615 -1.337; O -1.868 0.704 -0.456; O -3.292 1.950 -1.607; H -0.570 1.504 -2.763; H -1.324 3.113 -2.651; O -0.767 -1.815 0.432; C -1.277 -2.626 -0.419; O -1.672 -3.754 -0.060; C -1.446 -2.183 -1.865; C -0.237 -1.539 -2.538; O 0.394 -0.595 -1.927; O 0.087 -1.917 -3.676; H -2.247 -1.423 -1.862; H -1.784 -3.029 -2.472; O -0.374 0.598 2.005; O 1.805 -0.627 0.575; H 0.488 0.741 2.472; H 2.441 -0.595 -0.165; H -0.870 -0.098 2.522; O 4.173 2.213 -2.231; H 5.140 2.187 -2.181; H 3.894 2.875 -1.543; O 3.484 3.210 2.194; H 4.419 3.096 2.423; H 3.066 2.334 2.386; O 3.275 4.049 -0.446; H 3.323 3.724 0.484; H 2.320 4.005 -0.693; O -0.755 -3.741 2.699; H 0.171 -3.449 2.521; H -1.136 -3.841 1.799; O 2.231 0.829 2.699; H 2.242 0.232 1.888; H 2.582 0.300 3.431; O -2.704 -5.618 -1.804; H -2.338 -4.945 -1.183; H -2.924 -6.376 -1.243; O 3.150 -0.334 -2.009; H 2.176 -0.298 -2.124; H 3.468 0.598 -2.073; O 1.810 -2.858 2.087; H 1.814 -2.039 1.517; H 2.364 -2.635 2.849; O -1.755 3.053 1.811; H -1.494 3.554 2.597; H -1.279 2.200 1.893; O -3.701 -0.403 1.340; H -3.094 -0.741 2.029; H -3.105 0.005 0.676; O 2.718 -1.532 -4.568; H 1.773 -1.644 -4.317; H 3.098 -1.117 -3.767; O -1.790 -1.279 3.275; H -1.434 -2.196 3.125; H -1.949 -1.200 4.227"}], "run_times": ["a search by a learned potential (OrbMol-v2, with a cheap continuum), with single points by B3LYP-D4 in C-PCM water in PySCF, 4 runs (31 atoms): 964 to 1,274 s each on 16 vCPUs (AMD EPYC, Intel Xeon).", "relaxation of the likeliest forms by B3LYP-D4 in C-PCM water, in PySCF, 17 runs (22 to 31 atoms): 425 to 3,217 s each on 16 vCPUs (AMD EPYC, Intel Xeon).", "a search by a learned potential (OrbMol-v2, with a cheap continuum), with single points and forces by B3LYP-D4 in C-PCM water in PySCF, 6 runs (30 to 34 atoms): 2,027 to 2,408 s each on 16 vCPUs (AMD EPYC).", "a search by a learned potential (OrbMol-v2, with a cheap continuum and a closed-shell stand-in for the centre), with single points by B3LYP-D4 in C-PCM water in PySCF, 2 runs (31 atoms): 1,710 to 1,749 s each on 16 vCPUs (AMD EPYC).", "a search by a learned potential (OrbMol-v2, with a cheap continuum and a closed-shell stand-in for the centre), with single points and forces by B3LYP-D4 in C-PCM water in PySCF, 6 runs (30 to 31 atoms): 1,915 to 3,660 s each on 16 vCPUs (AMD EPYC).", "a search by a learned potential (OrbMol-v2, with a cheap continuum), with single points by B3LYP-D4 in C-PCM water in PySCF (3 atoms): 18 s on 8 vCPUs (AMD EPYC).", "relaxation of the likeliest forms by B3LYP-D4 in C-PCM water, in PySCF (3 atoms): 17 s on 4 vCPUs (AMD EPYC).", "vibrations by B3LYP-D4 in C-PCM water, in PySCF (3 atoms): 5 s on 4 vCPUs (AMD EPYC).", "def2-TZVPD single points in PySCF, in four functionals in SMD water, and in ωB97M-V also in C-PCM and a vacuum, 2 runs (3 to 19 atoms): 11 to 1,786 s each on 4 vCPUs (AMD EPYC, Intel Xeon).", "def2-TZVPD single points in PySCF, in four functionals in SMD water, and in ωB97M-V also in C-PCM and a vacuum, 33 runs (21 to 31 atoms): 773 to 3,048 s each on 8 vCPUs (AMD EPYC, Intel Xeon).", "vibrations by B3LYP-D4 in C-PCM water, in PySCF, 4 runs (24 to 28 atoms): 758 to 1,379 s each on 32 vCPUs (AMD EPYC, Intel Xeon).", "a search of outer waters by a learned potential (OrbMol-v2, with a cheap continuum), 2 runs (60 to 61 atoms): 904 to 1,460 s each on 32 vCPUs (AMD EPYC, Intel Xeon).", "relaxation with outer waters by B3LYP-D4 in C-PCM water, in PySCF, 4 runs (60 to 61 atoms): 2,473 to 4,374 s each on 32 vCPUs (AMD EPYC).", "a search of outer waters by a learned potential (OrbMol-v2, with a cheap continuum), with a closed-shell stand-in for the centre, 2 runs (60 to 61 atoms): 1,636 to 2,067 s each on 32 vCPUs (AMD EPYC).", "vibrations with outer waters by B3LYP-D4 in C-PCM water, in PySCF, 12 runs (60 to 61 atoms): 2,644 to 3,803 s each on 32 vCPUs (AMD EPYC, Intel Xeon).", "def2-TZVPD single points in PySCF, in three functionals in SMD water, 2 runs (60 to 61 atoms): 1,413 to 1,700 s each on 32 vCPUs (AMD EPYC)."]}